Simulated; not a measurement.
{"formula": "Ta3MnRu2", "space_group": "Cmmm", "property": "relaxed structure and formation energy", "method": {"name": "r²SCAN", "program": "our DFT code", "known_error": "On magnetic metals in our tests, it missed measured formation enthalpies by 0.08 eV per atom and volumes by 2% on average. Its competing phases and elements may have used any of our builds. Put on one zero, their energies agreed within 0.13 meV per atom in nine of ten, but about one magnetic run in fifty ended in another state."}, "notes": ["A learned potential took the relaxation's first steps, and DFT finished it. No distortion of lower symmetry was looked for, except any that an order of spins or orbitals brings, so the crystal may be unstable against one.", "The values with spin–orbit coupling rest on a further run, with no atom moved and the spins started along c. All the others leave it out. In our tests on six compounds, our DFT code and VASP differed by 0.01 eV per atom on average in the coupling's effect on the formation energy.", "The hull is built from a list of measured and predicted phases of these elements, in the same method. Most of those were relaxed by a learned potential and then loosely by DFT, which in a few left the potential's cell as it was.", "In our tests the cohesive energies of 22 transition metals missed by 0.4 eV per atom on average, and a compound carries its elements' errors in proportion.", "The states at the Fermi level are averaged over about 0.1 eV.", "A label such as Ta1 counts that element's sites, in the structure's order.", "The formation energy is relative to bcc Ta, antiferromagnetic δ-Mn (lower in r²SCAN than its usual form) and hcp Ru.", "Our list of phases has no other structure of this formula, so none was compared.", "r²SCAN can give a metal moments that are too large, or that the real one lacks, and can choose the wrong order."], "caution": "Some of these results are doubtful; see the notes after them.", "values": {"formation_energy_eV_per_atom": -0.279, "energy_above_hull_meV_per_atom": 62, "cohesive_energy_eV_per_atom": 6.89, "band_gap_eV": 0.0, "states_at_fermi_level_per_eV_per_atom": 0.74, "unenhanced_sommerfeld_coefficient_mJ_per_K2_per_mol_of_atoms": 1.74, "density_g_per_cm3": 14.53, "volume_Å3_per_atom": 15.24, "magnetic_order": "ferromagnetic", "kind_of_order_is_decided_in_this_method": false, "net_moment_μB_per_formula_unit": 0.78, "formation_energy_with_spin_orbit_eV_per_atom": -0.291, "band_gap_with_spin_orbit_eV": 0.0, "states_at_fermi_level_with_spin_orbit_per_eV_per_atom": 0.73, "dimensions_of_bonding": 3, "is_polar": false, "nearest_neighbours_Å": {"Ta–Mn": 2.63, "Ta–Ru": 2.68}, "neighbours": {"Ta1": "2 Mn at 2.63 Å, 6 Ru (2 at 2.68 and 4 at 2.72 Å) and 6 Ta (1 at 3.05, 4 at 3.16 and 1 at 3.20 Å)", "Ta2": "3 Mn (2 at 2.66 and 1 at 2.68 Å), 5 Ru at 2.71 to 2.79 Å and 6 Ta at 2.98 to 3.27 Å", "Mn": "8 Ta (2 at 2.63, 4 at 2.66 and 2 at 2.68 Å) and 4 Ru (2 at 3.07 and 2 at 3.13 Å)", "Ru1": "8 Ta (4 at 2.68 and 4 at 2.71 Å), 4 Mn at 3.07 Å and 2 Ru at 3.13 Å", "Ru2": "8 Ta (4 at 2.72 and 4 at 2.79 Å) and 6 Ru (4 at 3.11 and 2 at 3.13 Å)", "Ru3": "8 Ta (4 at 2.72 and 4 at 2.75 Å), 4 Ru (2 at 3.11 and 2 at 3.14 Å) and 2 Mn at 3.13 Å"}, "shortest_distances_of_other_pairs_Å": {"Mn–Mn": 3.22}, "lowest_mixture_of_other_formulas": [{"formula": "Ta2MnRu3", "space_group": "P4/mmm", "share_of_atoms": 0.474, "formation_energy_eV_per_atom": -0.429, "structure_is_from": "Alexandria"}, {"formula": "Ta3Ru", "space_group": "P4/mmm", "share_of_atoms": 0.316, "formation_energy_eV_per_atom": -0.313, "structure_is_from": "Alexandria"}, {"formula": "Ta6Mn5Ru", "space_group": "Immm", "share_of_atoms": 0.21, "formation_energy_eV_per_atom": -0.184, "structure_is_from": "Alexandria"}], "energy_above_that_mixture_meV_per_atom": 62}, "structure": {"cell": {"a": 4.41, "b": 13.265, "c": 6.253}, "sites": [["Ta", "4k", 0, 0, 0.2441], ["Ta", "8n", 0, 0.3293, 0.2381], ["Mn", "4i", 0, 0.1614, 0], ["Ru", "2b", 0.5, 0, 0], ["Ru", "2c", 0.5, 0, 0.5], ["Ru", "4j", 0, 0.1656, 0.5]], "relaxed_in": "r²SCAN", "before_relaxation": {"source": "a calculated one from the Alexandria database", "space_group": "Cmmm", "cell": {"a": 4.386, "b": 13.171, "c": 6.442}, "sites": [["Ta", "4k", 0, 0, 0.2436], ["Ta", "8n", 0, 0.3301, 0.238], ["Mn", "4i", 0, 0.1655, 0], ["Ru", "2b", 0.5, 0, 0], ["Ru", "2c", 0.5, 0, 0.5], ["Ru", "4j", 0, 0.1658, 0.5]]}}, "notes_on_the_results": {"notes": ["The magnetic order is undecided, since the lowest states are too close to rank with confidence."]}, "run_times": {"relaxation_and_ground_state": ["The learned potential PET-OMat, first guess at the structure, which DFT may not use (12 atoms): 10 s on 4 vCPUs (AMD EPYC).", "Our DFT code, r²SCAN single point, 6 runs (12 atoms): from 19 s (200 k-points, light settings) to 55 s (160 k-points, spin-polarised, light settings) on 4 vCPUs (Intel Xeon), summing to 3.8 min.", "Our DFT code, r²SCAN single point, 19 runs (spin-polarised): from 12 s (12 atoms, 320 k-points, light settings) to 4.4 min (48 atoms, 80 k-points, light settings) on 16 vCPUs, summing to 20 min.", "Our DFT code, r²SCAN relaxation, 11 runs (spin-polarised): from 37 s (12 atoms, 192 k-points, 6 steps) to 6.0 min (48 atoms, 60 k-points, 8 steps) on 16 vCPUs (Intel Xeon), summing to 25 min.", "Our DFT code, r²SCAN single point (12 atoms, 200 k-points, spin-polarised, light settings): 11 min on 4 vCPUs (Intel Xeon).", "Our DFT code, r²SCAN single point (24 atoms, 96 k-points, spin-polarised, light settings): 10 min on 16 vCPUs (Intel Xeon).", "Our DFT code, r²SCAN single point with band energies (12 atoms, 480 k-points, bands at 214 k-points, spin-polarised): 56 s on 16 vCPUs (Intel Xeon).", "Our DFT code, r²SCAN single point with density of states (12 atoms, 135 k-points, 1,080-point k-mesh for the density of states, spin-polarised): 28 s on 16 vCPUs (Intel Xeon).", "Our DFT code, r²SCAN+SOC single point with density of states (12 atoms, 135 k-points, 1,080-point k-mesh for the density of states): 2.1 min on 16 vCPUs (Intel Xeon).", "Together these used 17 vCPU-hours."]}}